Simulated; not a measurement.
{"formula": "Y5P4Te", "space_group": "Immm", "property": "relaxed structure and formation energy", "method": {"name": "r²SCAN", "program": "dft", "known_error": "On compounds other than oxides and halides in our tests, it missed measured formation enthalpies by 0.06 eV per atom and volumes by 1.6% on average. Its competing phases and elements may have used any of our builds. Put on one zero, their energies agreed within 0.13 meV per atom in nine of ten, but about one magnetic run in fifty ended in another state."}, "notes": ["A learned potential took the relaxation's first steps, and DFT finished it. No distortion of lower symmetry was looked for, except any that an order of spins or orbitals brings, so the crystal may be unstable against one.", "The values with spin–orbit coupling rest on a further run, with no atom moved. All the others leave it out.", "The hull is built from a list of measured and predicted phases of these elements, in the same method. Most of those were relaxed by a learned potential and then loosely by DFT, which in a few left the potential's cell as it was.", "In our tests the cohesive energies of 22 transition metals missed by 0.4 eV per atom on average, and a compound carries its elements' errors in proportion.", "The states at the Fermi level are averaged over about 0.1 eV.", "A label such as Y1 counts that element's sites, in the structure's order.", "The formation energy is relative to hcp Y (ferromagnetic in r²SCAN, unlike the real metal; the moments lower that metal by about 40 meV per Y atom), black P (measured enthalpies usually start from red P or else from white P, which lies higher) and trigonal Te.", "Our list of phases has no other structure of this formula, so none was compared."], "values": {"formation_energy_eV_per_atom": -1.829, "energy_above_hull_meV_per_atom": 35, "cohesive_energy_eV_per_atom": 5.47, "band_gap_eV": 0.0, "states_at_fermi_level_per_eV_per_atom": 0.19, "unenhanced_sommerfeld_coefficient_mJ_per_K2_per_mol_of_atoms": 0.44, "density_g_per_cm3": 4.79, "volume_Å3_per_atom": 24.13, "magnetic_order": "none", "formation_energy_with_spin_orbit_eV_per_atom": -1.827, "band_gap_with_spin_orbit_eV": 0.0, "states_at_fermi_level_with_spin_orbit_per_eV_per_atom": 0.19, "dimensions_of_bonding": 3, "is_polar": false, "nearest_neighbours_Å": {"Y–P": 2.74, "Y–Te": 2.9}, "neighbours": {"Y1": "4 P at 2.88 Å and 2 Te at 2.90 Å [YP₄Te₂ octahedron]", "Y2": "6 P (2 at 2.85, 2 at 2.87 and 2 at 2.90 Å) [YP₆ octahedron]", "Y3": "4 P (2 at 2.74 and 2 at 2.91 Å) and 2 Te at 3.09 Å [YP₄Te₂ octahedron, angles 82 to 95°]", "P1": "6 Y (2 at 2.87, 2 at 2.88 and 2 at 2.91 Å)", "P2": "6 Y (2 at 2.74, 2 at 2.85 and 2 at 2.90 Å)", "Te": "6 Y (2 at 2.90 and 4 at 3.09 Å)"}, "shortest_distances_of_other_pairs_Å": {"Y–Y": 3.85}, "lowest_mixture_of_other_formulas": [{"formula": "Y4P3Te", "space_group": "P6_3/mmc", "share_of_atoms": 0.8, "formation_energy_eV_per_atom": -1.862, "structure_is_from": "Alexandria"}, {"formula": "YP", "space_group": "Fm-3m", "share_of_atoms": 0.2, "formation_energy_eV_per_atom": -1.872, "structure_is_from": "the Materials Project"}], "energy_above_that_mixture_meV_per_atom": 35}, "structure": {"cell": {"a": 4.06, "b": 5.8, "c": 20.495}, "sites": [["Y", "2a", 0, 0, 0], ["Y", "4i", 0, 0, 0.1984], ["Y", "4i", 0, 0, 0.3864], ["P", "4j", 0.5, 0, 0.0998], ["P", "4j", 0.5, 0, 0.2962], ["Te", "2d", 0.5, 0, 0.5]], "relaxed_in": "r²SCAN", "before_relaxation": {"source": "a calculated one from the Alexandria database", "space_group": "Immm", "cell": {"a": 4.056, "b": 5.805, "c": 20.506}, "sites": [["Y", "2a", 0, 0, 0], ["Y", "4i", 0, 0, 0.1982], ["Y", "4i", 0, 0, 0.3861], ["P", "4j", 0.5, 0, 0.0997], ["P", "4j", 0.5, 0, 0.2959], ["Te", "2d", 0.5, 0, 0.5]]}}, "notes_on_the_results": {"notes": ["Through their 4 P and 2 Te, Y1 and Y3 each share edges with 12 Y, and corners with 6 Y (Y–P/Te–Y 169 to 180°). Through its 6 P, Y2 shares edges with 12 Y, and corners with 6 Y (Y–P–Y 176 to 180°).", "No lower state came from starting with parallel spins."]}, "run_times": {"relaxation_and_ground_state": ["The learned potential PET-MAD, first guess at the structure, which DFT may not use (10 atoms): 19 s on 4 vCPUs (AMD EPYC).", "r²SCAN single point, 5 runs (10 atoms): from 10 s (40 k-points, spin-polarised) to 21 s (392 k-points) on 4 vCPUs (AMD EPYC), summing to 74 s.", "r²SCAN relaxation (10 atoms, 160 k-points, 5 steps): 10 s on 16 vCPUs (AMD EPYC).", "r²SCAN single point with band energies (10 atoms, 240 k-points, bands at 176 k-points): 10 s on 16 vCPUs (AMD EPYC).", "r²SCAN single point with density of states (10 atoms, 100 k-points, 800-point k-mesh for the density of states): 11 s on 16 vCPUs (AMD EPYC).", "r²SCAN+SOC single point with density of states (10 atoms, 100 k-points, 800-point k-mesh for the density of states): 29 s on 16 vCPUs (AMD EPYC).", "Together these used 22 vCPU-minutes."]}}